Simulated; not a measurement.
{"formula": "Mn5Si3", "space_group": "P6_3/mcm", "property": "Bader charges", "method": {"name": "r²SCAN, with Bader's analysis of the density", "program": "our DFT code", "known_error": "In our tests on over 100 crystals, our DFT code's and VASP's mean charges of an element differed by 0.01 e in the median, and by about 0.3 e at most, in perchlorates, where our DFT code's match a calculation with all the electrons."}, "notes": ["Sites are numbered by element in the order of the structure's list, and are given only where an element's atoms differ by 0.05 e or more.", "A Bader charge is not an oxidation state: in a salt it's usually smaller, and in an alloy it also counts how the atoms share the space.", "Our own script averages the atoms' charges, and gives any maximum of the density on a bond between two like atoms of a non-metal or metalloid to those atoms.", "Electrons between the atoms, as in an electride, count as an atom's unless the density has a maximum there.", "The remaining notes are on the crystal's structure and ground state.", "r²SCAN can give a metal moments that are too large, or that the real one lacks, and can choose the wrong order.", "r²SCAN's large moments on Mn made several metals' volumes over 5% too large in our tests."], "structure": {"cell": {"a": 6.961, "c": 4.822}, "sites": [["Mn", "4d", "1/3", "2/3", 0], ["Mn", "6g", 0.2428, 0, 0.25], ["Si", "6g", 0.5999, 0, 0.25]], "relaxed_in": "r²SCAN", "starting_structure": "a measured one from the Crystallography Open Database"}, "values": {"mean_charges_e": {"Mn": 0.38, "Si": -0.63}, "charges_of_unlike_sites_e": {"Mn1": 0.23, "Mn2": 0.48}, "mean_basin_volumes_Å3": {"Mn": 11.5, "Si": 14.6}}, "ground_state": {"method": "r²SCAN", "program": "our DFT code", "energy_above_hull_meV_per_atom": 0, "magnetic_order": "ferromagnetic"}, "run_times": {"this_property": ["Our DFT code, r²SCAN single point with Bader charges (16 atoms, 490 k-points, spin-polarised): 42 s on 16 vCPUs (AMD EPYC)."]}}